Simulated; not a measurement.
{"defect": "Cl in place of O", "place": "2.0 Å from the electrode's outer plane at interface 1", "stack": "amorphous SiO₂ between Mo(110) electrodes with 1.8 more O per nm²", "series": ["Cl in place of O, in a stack of amorphous SiO₂ between Mo(110) electrodes with 1.8 more O per nm², by its depth", "Impurities in place of O at interface 1, in a stack of amorphous SiO₂ between Mo(110) electrodes with 1.8 more O per nm², by the element", "Cl in place of O at the interface, for amorphous SiO₂ between electrodes, by the electrode"], "model": "The clean cell has 210 atoms and an area of 112 Å², with sides of 10.3 and 10.9 Å. It repeats the electrode and the oxide with no vacuum, so it's a shorted capacitor with two interfaces, whose outer planes of metal are 19.5 Å apart. The electrode is 5 atomic planes of bcc Mo(110). It has r²SCAN's lattice. The oxide has 2 O atoms beyond its formula for each interface. The learned potential PET-MAD melted the oxide and cooled it over 19 ps to its bulk's density, with springs that kept the electrode whole, the silica fully bonded and the layers from mixing. r²SCAN took the lowest of 2 such stacks, tried 14 local disturbances on it (none of the last round lowered it by over 0.06 eV), and relaxed its atoms and period. It is one model, and a real interface has many structures. A barrier comes from a straight line through the oxide's inner potentials, extended towards the metal, though in a glass they can bend. ", "method": "Plane-wave PAW DFT, with waves that fade out about a cutoff of 510 eV and end at 561, a shifted 2×2×1 k-mesh and 0.2 eV of Gaussian smearing, extrapolated to none. The meta-GGA r²SCAN relaxed all the atoms. The screened hybrid HSE06, the meta-GGA LAK and the GGA PBEsol are single points on its structures. Each functional's last run had a search for lower electronic states, and a free spin unless a note says otherwise. A hybrid gives the oxide the widest gap of these, and is the least suited to the metal. The learned potential PET-MAD relaxed 28 starts at this site. r²SCAN relaxed 1 of the resulting forms. Before r²SCAN's lowest form was chosen, another learned potential relaxed 64 distortions of the best so far, and r²SCAN relaxed 3 of the new forms that it gave. The lattice is the clean stack's. Every formation energy includes r²SCAN's step to a 4×4×1 mesh, which is −0.08 eV. The oxide's band edges are its bulk's in the same functional, lined up by the potential at its inner atoms. A glass's lie in the tails of its bands. The cell is neutral, so any charge on the defect comes from the electrodes, whose Fermi level sets it. Every value is for this cell's 8.9 × 10¹³ defects per cm², with no correction to a lone defect. Inside the oxide that density favours smaller charges, lowers a positive defect's levels and raises a negative one's. No value has vibrations or temperature.", "known_errors": "Against 10 measured barriers for electrons, in stacks with stoichiometric interfaces, HSE06 was 1.34 eV off on average (42% of their size), mostly too low. That failed our check, as it did no better between like cases than predicting no change. Against 8 measured barriers for electrons, in stacks with oxidised interfaces, HSE06 was 0.80 eV off on average (25% of their size), mostly too low. That failed our check, as it did no better between like cases than predicting no change. A defect's shift of the barrier had the measured sign in 9 of 9 cases in HSE06, as a median over sites, though 7 of those medians were under 0.1 eV. No formation energy or size of a shift was checked. Where this model's barriers differ from a real gate's, a defect inside the oxide can take another charge there, and its energy differs by about its charge times that. In r²SCAN, doubling the cell's area (at one k-point) lowered the formation energies of charged defects inside the oxide by 0.07 to 0.21 eV in HfO₂ (four cases, averaging 3.5% of their mean size) and by 0.4 to 0.5 eV in SiO₂ (three, 23%). It moved two in amorphous Al₂O₃ by −0.1 and +0.7 eV, the second of which had rebuilt the small cell's glass, and two at an interface by up to 0.06 eV. A harder search, from other random starts, agreed within 0.02 eV in 22 of 23 sampled cases, and lowered one O vacancy in a glass by 1.4 eV (23%). Both used only PET-MAD. Further starts from another learned potential lowered 5 of 50 cases by over 0.1 eV, by a median of 0.4 eV (19%) and up to 4.8, and the method says whether this case had those. No search annealed, so a lower form can still be missed, above all in a glass.", "notes": ["In r²SCAN O191 has left its site, 3.4 Å from the electrode's outer plane at interface 1, in the amorphous SiO₂, for a place 2.2 Å away and 2.1 Å from the electrode's outer plane at interface 1. So the values are of the defect together with that rearrangement.", "In r²SCAN the bonding also changed over 5 Å from the defect (Mo7–O154 and Mo11–O122), which is particular to this model, and the bands' shifts include that dipole."], "conventions": "A formation energy exchanges atoms with Cl₂ molecules and O₂ molecules. Edges and peaks count from the Fermi level, and the near atoms' places from the defect, with z rising through the oxide from interface 1 to 2. The barrier runs from the Fermi level to the oxide's conduction edge. The bands' shift fades towards a far electrode because the two are shorted. The barrier's shift follows that of the bands back to the nearer interface, and a positive one raises the electrode's effective work function. A peak is one in the density of Kohn–Sham states on the oxide's atoms near the defect, between −5 and +2.8 eV, and isn't a charge transition level. An orbital of both spins that lay wholly on those atoms would count as two states.", "the_site_in_the_clean_stack_in_r²SCAN": [{"atom": "O193", "bonds_angstrom": ["Si 1.63", "Mo 2.17", "Mo 2.19"], "bader_charge": -1.5}], "electron_barrier_of_the_clean_interface_eV": {"HSE06": 3.04, "LAK": 2.46, "r²SCAN": 2.7, "PBEsol": 2.35}, "agreement_of_the_functionals": {"formation_energy": "the same sign in all, with a spread of 0.27 eV, or 16% of its mean size", "shift_of_the_barrier": "the same sign in all, with a spread of 0.08 eV, or 63% of its mean size"}, "relaxed_structure": {"r²SCAN": {"bonds_angstrom": {"Cl211": {"Mo76": 2.44, "Mo77": 2.59, "Mo72": 2.62}}, "new_bonds_between_host_atoms_angstrom": {"Mo7–O154": 2.26, "Mo11–O122": 2.51, "Mo72–Si175": 2.63, "Mo75–Si175": 2.64, "Mo78–O191": 2.29, "Mo79–Si175": 2.8, "Mo79–O191": 2.31}, "broken_bonds_angstrom": {"Si175–O191": 3.12}, "largest_move_of_a_host_atom_angstrom": {"within 5 Å": 2.25, "beyond": 0.7}, "near_atoms_angstrom": {"Cl211": [0.0, 0.0, 0.0], "Mo76": [1.06, -0.99, -1.96], "Mo77": [-1.68, -0.28, -1.95], "Mo72": [0.65, 1.85, -1.74], "O117": [-2.73, 0.84, -0.68], "Si175": [1.98, 2.67, 0.37], "O139": [-1.55, -1.14, 2.86], "Si161": [-0.45, 3.5, 0.07], "O190": [0.67, 3.28, 1.25], "O201": [0.3, -2.99, 2.05], "O87": [-2.04, -2.86, 0.98], "O185": [-2.65, 1.27, 2.18], "Mo73": [-2.11, 2.46, -1.85], "O110": [-2.02, 3.14, 0.45], "Si133": [-1.26, -2.68, 2.38], "O106": [2.81, 2.01, 1.65], "Mo66": [-1.46, -2.91, -2.06]}}}, "other_minima_without_the_electronic_search": {"r²SCAN": [{"eV_higher": 0.05, "bonded_to": "three Mo"}, {"eV_higher": 0.28, "bonded_to": "three Mo"}, {"eV_higher": 0.88, "bonded_to": "one Mo and one Si"}]}, "electrons": {"HSE06": {"oxide_edges_nearest_the_defect_in_the_clean_stack_eV": {"valence": -4.43, "conduction": 3.04}, "those_edges_as_the_layer_of_defects_shifts_them_eV": {"valence": -4.38, "conduction": 3.09}, "peaks_that_it_adds_in_that_gap": [{"eV": -1.1, "state": "filled", "states_on_the_near_atoms": 0.5, "mostly_on": ["Si175", "Cl211", "O190"]}], "bader_electrons_gained_by_the_electrode": -0.62, "bader_charges": {"Cl211": -0.6, "Mo76": 0.13, "Mo77": 0.47, "Mo72": 0.24}, "their_changes_from_the_clean_stack": {"Mo76": 0.11, "Mo77": 0.17, "Mo72": -0.09}, "spin_on_the_near_atoms_muB": 0.0, "shift_of_the_oxide's_bands_eV_by_distance_from_that_interface": {"4 Å": 0.04, "7 Å": 0.1, "10 Å": 0.05, "13 Å": 0.02, "16 Å": 0.01}}, "LAK": {"oxide_edges_nearest_the_defect_in_the_clean_stack_eV": {"valence": -3.76, "conduction": 2.46}, "those_edges_as_the_layer_of_defects_shifts_them_eV": {"valence": -3.7, "conduction": 2.52}, "peaks_that_it_adds_in_that_gap": [{"eV": -0.98, "state": "filled", "states_on_the_near_atoms": 0.5, "mostly_on": ["Si175", "Cl211", "O190"]}], "bader_electrons_gained_by_the_electrode": -0.75, "bader_charges": {"Cl211": -0.64, "Mo76": 0.14, "Mo77": 0.46, "Mo72": 0.31}, "their_changes_from_the_clean_stack": {"Mo76": 0.14, "Mo77": 0.17, "Mo72": -0.06}, "spin_on_the_near_atoms_muB": 0.0, "shift_of_the_oxide's_bands_eV_by_distance_from_that_interface": {"4 Å": 0.05, "7 Å": 0.11, "10 Å": 0.06, "13 Å": 0.02, "16 Å": 0.02}}, "r²SCAN": {"oxide_edges_nearest_the_defect_in_the_clean_stack_eV": {"valence": -3.66, "conduction": 2.7}, "those_edges_as_the_layer_of_defects_shifts_them_eV": {"valence": -3.63, "conduction": 2.74}, "peaks_that_it_adds_in_that_gap": [{"eV": -0.9, "state": "filled", "states_on_the_near_atoms": 0.5, "mostly_on": ["Si175", "Cl211", "O190"]}], "bader_electrons_gained_by_the_electrode": -0.66, "bader_charges": {"Cl211": -0.6, "Mo76": 0.14, "Mo77": 0.47, "Mo72": 0.26}, "their_changes_from_the_clean_stack": {"Mo76": 0.13, "Mo77": 0.16, "Mo72": -0.08}, "spin_on_the_near_atoms_muB": 0.0, "shift_of_the_oxide's_bands_eV_by_distance_from_that_interface": {"4 Å": 0.02, "7 Å": 0.08, "10 Å": 0.04, "13 Å": 0.02, "16 Å": 0.01}}, "PBEsol": {"oxide_edges_nearest_the_defect_in_the_clean_stack_eV": {"valence": -3.28, "conduction": 2.35}, "those_edges_as_the_layer_of_defects_shifts_them_eV": {"valence": -3.28, "conduction": 2.35}, "peaks_that_it_adds_in_that_gap": [{"eV": -0.81, "state": "filled", "states_on_the_near_atoms": 0.5, "mostly_on": ["Si175", "Cl211", "O190"]}], "bader_electrons_gained_by_the_electrode": -0.57, "bader_charges": {"Cl211": -0.55, "Mo76": 0.13, "Mo77": 0.45, "Mo72": 0.21}, "their_changes_from_the_clean_stack": {"Mo76": 0.12, "Mo77": 0.15, "Mo72": -0.09}, "spin_on_the_near_atoms_muB": 0.0, "shift_of_the_oxide's_bands_eV_by_distance_from_that_interface": {"4 Å": -0.01, "7 Å": 0.06, "10 Å": 0.02, "13 Å": 0.0, "16 Å": 0.0}}}, "run_times": ["search of the defect's forms with the learned potential PET-MAD (210 atoms): 263 s on 16 vCPUs (Intel Xeon).", "relaxation with r²SCAN, 6 runs (210 atoms): 91 to 824 s each on 16 vCPUs (AMD EPYC, Intel Xeon).", "single point with r²SCAN, 4 runs (210 atoms): 262 to 1,039 s each on 16 vCPUs (AMD EPYC, Intel Xeon).", "relaxations with a learned potential, and not DFT (210 atoms): 11 s on one shared H100.", "single point with HSE06, 2 runs (210 atoms): 191 to 214 s each on one H200.", "single point with LAK, 2 runs (210 atoms): 1,260 to 1,383 s each on 16 vCPUs (AMD EPYC).", "single point with PBEsol, 2 runs (210 atoms): 340 to 738 s each on 16 vCPUs (AMD EPYC)."]}